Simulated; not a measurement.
{"property": "how strain changes a hop's barrier", "host": "zinc-blende GaAs", "formula": "GaAs", "defect": "an interstitial La", "symbol": "La_i", "method": "Plane-wave PAW DFT, in a supercell of 256 sites with one k-point away from Γ, Gaussian smearing of 0.01 eV and no symmetry, at 0 K and without vibrations, dispersion or spin–orbit coupling. The starts are the lowest form and the highest saddle of the lowest path for long-range travel that a search with elastic bands had found in r²SCAN, without strain and with an older build. r²SCAN relaxed the atoms to 0.005 eV/Å without strain, and to 0.01 at each strain of the series. The saddle, to twice those forces, came from a minimum-mode search that tested its curvature and order once but not its ends, and was mostly followed by relaxations across that mode and our own Newton steps along it. HSE06 and PBEsol each moved the atoms again, without strain. Each method has its own lattice and elastic constants, and its cutoff's middle is 450 eV in r²SCAN, 390 eV in HSE06 and 390 eV in PBEsol. Each relaxed cell was searched for lower electronic states. A strained one starts from the unstrained structure and magnetic order, so another form may come lower under strain. Dipoles come from the stress less the perfect supercell's, averaged over the defect's own symmetry. Charged formation energies have Kumagai and Oba's correction, with r²SCAN's static permittivity and its slope in the strain. Their dipoles take the band edge's own slope, in place of the program's estimated offset. A barrier is a plain difference of energies.", "known_error": "This kind missed its check against measurements. The main methods missed five measured migration volumes, all small, by 93% of their mean size on average. Only one was in a host with a gap, germanium, where r²SCAN has the right sign but over twice the size. No saddle's anisotropy was checked. A migration volume can depend on the supercell's size, mostly in oxides and Ge. In r²SCAN a larger supercell changed 13 of 77 migration volumes by over 10% and 0.5 Å³, with a median of 19% among those. Ten of them were among the 32 in oxides, and two among the five in Ge.", "definitions": "Strain and stress are positive in tension. The conventional cell's a lies along x and its b in the plane of x and y, and tensors are listed as xx, yy, zz, yz, xz and xy. The elastic dipole is minus the formation energy's slope in the strain, with the atoms' chemical potentials fixed. The relaxation volume is that energy's slope in the pressure, where 1 Å³ is 6.24 meV/GPa. It's the crystal's change of volume at a fixed number of sites. An atom's listed neighbours are only its nearest, and may leave out bonds that are over about a tenth longer. A charged defect's values depend on where its electrons go, and have the Fermi level tied to the valence band's top unless they name the conduction band. Where a strain splits either edge, dipoles and slopes take its mean. The barrier is the saddle's energy over the lowest form's, which needn't lie beside it, and leaves out the defect's formation. The migration dipole is the saddle's less the mean over the lowest form's orientations, and a positive migration volume means that pressure raises the barrier. Under biaxial strain the crystal is a film on the named plane with a free face, and under uniaxial stress a bar along the named direction with free sides, both by linear elasticity. Slopes are for the printed orientation under each equivalent plane or direction. The series takes at each sign the one that lowers the energy most, as if the defect could turn, and does so for the form and the saddle separately, so it gives the easiest copy of this hop, which needn't be enough for long-range travel. The barrier's slopes hold only while a strain splits the lowest form's orientations by less than kT.", "notes": ["This charge needn't be the stable one at a given Fermi level."], "host_crystal": {"space_group": "F-43m", "a_b_c_Å": {"r²SCAN": [5.668, 5.668, 5.668], "HSE06": [5.684, 5.684, 5.684], "PBEsol": [5.659, 5.659, 5.659]}, "volume_per_atom_Å3": {"r²SCAN": 22.76, "HSE06": 22.95, "PBEsol": 22.66}, "bulk_modulus_GPa": {"r²SCAN": 72, "HSE06": 72, "PBEsol": 69}, "elastic_constants_in_r²SCAN_GPa": {"C11": 117, "C12": 50, "C44": 60}, "band_gap_eV": {"r²SCAN": 0.96, "HSE06": 1.28, "PBEsol": 0.43}, "gap_under_pressure_meV_per_GPa": {"r²SCAN": 110.7, "HSE06": 117.0, "PBEsol": 107.0}}, "lowest_form": {"charge": 3, "net_spin_μB": 0, "structure_in_r²SCAN": {"point_group_within_0.04_Å": "-43m", "in_words": "One La lies between the sites, with 4 Ga at 2.86 Å and 6 As at 2.95 Å. The host's other largest moves are Ga by 0.40 Å, Ga by 0.40 Å, Ga by 0.40 Å and Ga by 0.40 Å.", "nearest_atoms_Å": ["La 0.00 0.00 0.00", "Ga 1.65 -1.65 1.65", "Ga -1.65 1.65 1.65", "Ga -1.65 -1.65 -1.65", "Ga 1.65 1.65 -1.65", "As -2.95 0.00 0.00", "As 0.00 -2.95 0.00", "As 2.95 0.00 0.00", "As 0.00 2.95 0.00", "As 0.00 0.00 2.95", "As 0.00 0.00 -2.95"]}, "Bader_charges_and_volumes_in_r²SCAN": "La +1.47 e and 19.5 Å³; the perfect host's As -0.77 e and 28.9 Å³; the perfect host's Ga +0.77 e and 16.6 Å³", "elastic_dipole_eV": {"r²SCAN": [22.2, 22.2, 22.2, 0.0, 0.0, 0.0], "HSE06": [21.4, 21.4, 21.4, 0.0, 0.0, 0.0], "PBEsol": [20.2, 20.2, 20.2, 0.0, 0.0, 0.0]}, "relaxation_volume_Å3": {"r²SCAN": 49.1, "HSE06": 47.5, "PBEsol": 46.7}, "relaxation_volume_with_the_Fermi_level_at_the_conduction_band_Å3": {"r²SCAN": 102.3, "HSE06": 103.8, "PBEsol": 98.1}}, "saddle": {"charge": 3, "net_spin_μB": 0, "structure_in_r²SCAN": {"point_group_within_0.04_Å": "mm2", "in_words": "One La has 2 As at 2.79 Å, 2 As at 2.98 Å and 1 Ga at 3.21 Å, and lies 0.38 Å from a site of Ga, which in the perfect crystal has 4 neighbours at a mean 2.45 Å. One Ga lies between the sites, with 4 As at 2.47 to 2.51 Å and 1 La at 3.21 Å. The host's other largest moves are As by 0.54 Å and As by 0.54 Å.", "nearest_atoms_Å": ["La 0.00 1.60 0.00", "Ga 0.00 -1.60 0.00", "As -1.54 -0.43 -1.54", "As 1.54 -0.43 1.54", "As 1.44 -3.08 -1.44", "As -1.44 -3.08 1.44", "As -1.73 2.94 1.73", "As 1.73 2.94 -1.73"]}, "Bader_charges_and_volumes_in_r²SCAN": "La +1.63 e and 25.3 Å³; Ga +0.70 e and 14.8 Å³", "elastic_dipole_eV": {"r²SCAN": [22.4, 26.6, 22.4, 0.0, -4.9, 0.0], "HSE06": [22.0, 26.5, 22.0, 0.0, -4.7, 0.0], "PBEsol": [20.6, 24.7, 20.6, 0.0, -4.4, 0.0]}, "relaxation_volume_Å3": {"r²SCAN": 52.6, "HSE06": 52.3, "PBEsol": 50.8}, "relaxation_volume_with_the_Fermi_level_at_the_conduction_band_Å3": {"r²SCAN": 105.8, "HSE06": 108.5, "PBEsol": 102.2}}, "hop": {"largest_moves_between_its_ends": "La by (-1.6, 0.0, -1.6) Å, As by (-0.4, 0.6, -0.4) Å and As by (-0.4, -0.6, -0.4) Å", "barrier_eV": {"r²SCAN": 1.26, "HSE06": 1.3, "PBEsol": 1.43}, "migration_dipole_eV": {"r²SCAN": [0.2, 4.4, 0.2, 0.0, -4.9, 0.0], "HSE06": [0.7, 5.2, 0.7, 0.0, -4.7, 0.0], "PBEsol": [0.4, 4.5, 0.4, 0.0, -4.4, 0.0]}, "migration_volume_Å3": {"r²SCAN": 3.5, "HSE06": 4.8, "PBEsol": 4.1}, "slopes_of_the_barrier": {"meV_per_%_of_biaxial_strain": {"(0 0 1), (1 0 0)": {"r²SCAN": -44, "HSE06": -53, "PBEsol": -45}, "(0 1 0)": {"r²SCAN": 33, "HSE06": 31, "PBEsol": 33}}, "meV_per_%_of_strain_under_uniaxial_stress": {"[1 1 0], [1 -1 0], [0 1 1], [0 1 -1]": {"r²SCAN": -22, "HSE06": -26, "PBEsol": -22}, "[1 0 -1]": {"r²SCAN": -33, "HSE06": -33, "PBEsol": -29}, "[1 0 1]": {"r²SCAN": 66, "HSE06": 63, "PBEsol": 61}}}, "classical_rates_with_an_assumed_prefactor_of_1e13_per_s": {"at_400_°C": {"log10_of_hops_per_s": {"r²SCAN": 3.5, "HSE06": 3.2, "PBEsol": 2.3}, "factor_at_1_GPa_of_pressure": {"r²SCAN": 0.68, "HSE06": 0.6, "PBEsol": 0.65}, "range_of_the_methods_in_decades": 1.2}}}, "agreement_of_the_methods": "Each of the defect's volumes and slopes has 3 methods. Of the 10 that aren't close to zero, they agree on every sign, and their range is a median 8% of the largest size.", "series_in_r²SCAN": {"hydrostatic_pressure": {"volume_change_%": [-1.5, 0.0, 1.5], "pressure_GPa": [1.13, 0.0, -1.05], "lowest_form": {"mean_distance_from_La_to_its_4_nearest_Ga_Å": [2.843, 2.856, 2.869]}, "saddle": {"mean_distance_from_La_to_its_4_nearest_As_Å": [2.877, 2.885, 2.892]}, "barrier_eV": [1.285, 1.263, 1.237]}, "biaxial_strain_on_(0 0 1)_unless_another_is_named": {"strain_%": [-2.0, -1.0, 0.0, 1.0, 2.0], "stress_GPa": [-2.68, -1.29, 0.0, 1.2, 2.31], "volume_change_per_unit_strain": 1.15, "lowest_form": {"mean_distance_from_La_to_its_4_nearest_Ga_Å": [2.837, 2.847, 2.856, 2.866, 2.876]}, "saddle": {"plane": ["(0 1 0)", "(0 1 0)", null, "(0 0 1)", "(0 0 1)"], "mean_distance_from_La_to_its_4_nearest_As_Å": [2.874, 2.879, 2.885, 2.89, 2.896]}, "barrier_eV": [1.152, 1.218, 1.263, 1.21, 1.142]}, "uniaxial_stress_along_[1 1 0]_unless_another_is_named": {"strain_%": [-1.0, 0.0, 1.0], "stress_GPa": [-1.26, 0.0, 1.19], "volume_change_per_unit_strain": 0.56, "lowest_form": {"mean_distance_from_La_to_its_4_nearest_Ga_Å": [2.851, 2.856, 2.861]}, "saddle": {"direction": ["[1 0 1]", null, "[1 0 -1]"], "mean_distance_from_La_to_its_4_nearest_As_Å": [2.882, 2.885, 2.888]}, "barrier_eV": [1.194, 1.263, 1.226]}}, "run_times": ["r²SCAN relaxation and search for lower states of the perfect supercell, in the DFT code (256 atoms): 281 s on 32 vCPUs (AMD EPYC).", "r²SCAN relaxation and search for lower states, in the DFT code (257 atoms): 352 s on 32 vCPUs (AMD EPYC).", "r²SCAN relaxations and searches for lower states under strain of the perfect supercell, in the DFT code, 6 runs (256 atoms): 473 to 864 s each on 32 vCPUs (AMD EPYC, Intel Xeon).", "r²SCAN relaxations and searches for lower states under strain, in the DFT code (257 atoms): 10,481 s on 32 vCPUs (Intel Xeon).", "r²SCAN saddle search and search for lower states, in the DFT code (257 atoms): 1,193 s on 32 vCPUs (AMD EPYC).", "r²SCAN saddle searches and searches for lower states under strain, in the DFT code (257 atoms): 4,587 s on 32 vCPUs (Intel Xeon).", "HSE06 relaxation and search for lower states of the perfect supercell, in the DFT code (256 atoms): 90 s on one H200.", "HSE06 relaxation and search for lower states, in the DFT code (257 atoms): 99 s on one H100.", "HSE06 saddle search and search for lower states, in the DFT code (257 atoms): 111 s on one H100.", "PBEsol relaxation and search for lower states of the perfect supercell, in the DFT code (256 atoms): 171 s on 32 vCPUs (AMD EPYC).", "PBEsol relaxation and search for lower states, in the DFT code (257 atoms): 361 s on 32 vCPUs (AMD EPYC).", "PBEsol saddle search and search for lower states, in the DFT code (257 atoms): 221 s on 32 vCPUs (AMD EPYC)."]}